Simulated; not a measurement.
{"material": "PdGa₅ on 6H-SiC(0001)", "family": "contacts to silicon carbide", "design": {"semiconductor": "6H-SiC", "face": "(0001)", "contact": "PdGa5"}, "name": "PdGa₅ on 6H-SiC(0001)", "semiconductor": "6H-SiC", "semiconductor_face": "(0001)", "contact": "PdGa5", "contact_structure": "relaxed from COD 1522867", "contact_space_group": "I4/mcm", "spin": "none, so any magnetic order is left out", "terminating_element": null, "segregated_element": null, "method": "Periodic cells of alternating semiconductor and contact, each with two interfaces and its own orientation of the contact, which takes the strain. The learned potential PET-MAD chose each cell's endings and arrangement. Our DFT code then relaxed all but the semiconductor's middle in r²SCAN (PAW, 480 eV). A barrier joins r²SCAN's Fermi level to the bulk's HSE06 band edges through the electrostatic potential in that middle, with spin–orbit coupling in the valence edge. It is the named face's, and the interface energy is the mean of that face's and the opposite one's. The interface energy is against the bulk semiconductor and the strained contact, whose strain energy is the learned potential's, at the chemical potentials given, which are in the middle of any range that is left free, and against the pure element for any added atoms. That with no reservoir has each cell at the potentials that favour it least, of those that the two crystals allow. A relaxation has settled once its forces are under 0.12 eV/Å and the next step promises under 0.03 eV, or once they are under 0.35 eV/Å and two steps have gained under 0.03 eV.", "check_against_measurements": {"summary": "This method failed its comparison with measurements on such contacts. Against 8 published barriers of cleanly laid or reacted contacts on bare 6H-SiC, it was 0.39 eV off (root mean square), and 0.18 eV too high on average. Seven more, on oxygen-covered 3C-SiC, were 0.71 eV too low. Over all 15, the difference between two contacts was 0.51 eV off, which is worse than the 0.41 eV of predicting none, and had the right sign in only 12 of 23 pairs that differ by 0.2 eV or more. Most compounds, and interface energies, are unchecked. The calculated gaps are 0.11 to 0.14 eV under the measured ones in Hara's thesis (Kyoto University). So these values are this method's, and aren't known to be a real contact's.", "properties": {}}, "notes": ["with one cell, the barrier is that of the arrangement found, and another search could give a different one", "on this polar face the barrier is rough, as the potential's slope in the semiconductor's middle is followed in a straight line to the face", "every interface is clean and at 0 K; the search lets the outer 3 to 4 Å of each crystal mix, which for a reactive metal can take up most or all of the contact, as that may be only 11 Å thick", "the search is short and can miss the lowest arrangement, and the barriers have no image lowering or band bending", "the k-mesh is shifted to leave out the zone's centre, so states at a band's very edge aren't sampled; a negative barrier means that the Fermi level lies in the band, and its size is rough", "VASP supplied the band edges' small steps from the k-mesh to the true extrema, and the spin–orbit shift", "the search could add or remove outer atoms, so the element that meets the contact needn't be the one that usually ends this face"], "electron_barrier_eV": 1.24, "hole_barrier_eV": 1.67, "hse06_band_gap_eV": 2.91, "interface_energy_J_per_m2": 1.38, "interface_energy_with_no_reservoir_J_per_m2": 1.54, "values_are": "means over the cells", "cells_without_a_result": 0, "barrier_standard_error_eV": 0.27, "barrier_standard_error_is": "from the 0.27 eV by which such a contact's cells usually scatter", "chemical_potentials_against_the_elements_eV": {"Si": -0.36, "C": -0.36, "Pd": -0.66, "Ga": -0.13}, "cells": [{"contact_face": "(103)", "contact_strains_percent": [-1.8, -4.4], "area_angstrom2": 65.6, "formula": "C72Ga40Pd10Si72", "electron_barrier_eV": 1.24, "hole_barrier_eV": 1.67, "interface_energy_J_per_m2": 1.38, "rough_electron_barrier_at_the_opposite_face_eV": 2.29, "k_mesh": [4, 4, 1], "largest_force_eV_per_angstrom": 0.046, "relaxation_settled": true, "thickest_mixed_layer_angstrom": 0.0, "contact_atoms": 50, "contact_atoms_over_3.6_angstrom_from_the_semiconductors": 33, "structure_from_the_learned_potential": {"lattice_angstrom": [[-6.153, 0.0, 0.0], [3.077, -10.658, 0.0], [1.281, -0.945, 36.049]], "species": ["Ga", "Pd", "Ga", "Ga", "Ga", "Pd", "Ga", "Pd", "Pd", "Ga", "Ga", "Ga", "Ga", "Ga", "Ga", "Ga", "C", "C", "C", "C", "C", "C", "C", "C", "Si", "Si", "Si", "Si", "Si", "Si", "Si", "Si", "C", "C", "C", "C", "C", "C", "C", "C", "Si", "Si", "Si", "Si", "Si", "Si", "Si", "Si", "C", "C", "C", "C", "C", "C", "C", "C", "Si", "Si", "Si", "Si", "Si", "Si", "Si", "Si", "C", "C", "C", "C", "C", "C", "C", "C", "Si", "Si", "Si", "Si", "Si", "Si", "Si", "Si", "C", "C", "C", "C", "C", "C", "C", "C", "Si", "Si", "Si", "Si", "Si", "Si", "Si", "Si", "C", "C", "C", "C", "C", "C", "C", "C", "Si", "Si", "Si", "Si", "Si", "Si", "Si", "Si", "C", "C", "C", "C", "C", "C", "C", "C", "Si", "Si", "Si", "Si", "Si", "Si", "Si", "Si", "C", "C", "C", "C", "C", "C", "C", "C", "Si", "Si", "Si", "Si", "Si", "Si", "Si", "Si", "C", "C", "C", "C", "C", "C", "C", "C", "Si", "Si", "Si", "Si", "Si", "Si", "Si", "Si", "Pd", "Ga", "Ga", "Ga", "Ga", "Ga", "Ga", "Pd", "Ga", "Ga", "Pd", "Ga", "Ga", "Ga", "Ga", "Ga", "Ga", "Pd", "Ga", "Ga", "Ga", "Ga", "Ga", "Pd", "Ga", "Ga", "Ga", "Ga", "Ga", "Pd", "Ga", "Ga", "Ga", "Ga"], "cartesian_positions_angstrom": [[2.689, -9.486, -15.522], [-2.913, -6.915, -15.323], [-3.804, -4.509, -15.024], [-2.041, -2.673, -14.618], [-3.061, -0.034, -14.426], [1.169, -8.338, -13.994], [-1.345, -8.212, -13.887], [0.061, -3.981, -13.875], [-3.049, -1.688, -12.521], [-3.231, -6.868, -12.506], [0.113, -6.58, -12.44], [1.697, -10.19, -12.359], [-1.724, -10.256, -12.384], [0.012, -1.888, -12.352], [-1.754, -4.417, -12.276], [-4.308, -4.214, -12.242], [-3.085, -7.102, -10.43], [0.0, -7.059, -10.42], [1.543, -9.792, -10.393], [-1.544, -9.792, -10.407], [-3.083, -1.786, -10.358], [-0.007, -1.803, -10.319], [-1.542, -4.433, -10.283], [-4.601, -4.426, -10.278], [-0.002, -8.874, -9.886], [-3.076, -8.884, -9.838], [-1.546, -6.219, -9.791], [1.541, -6.213, -9.778], [-1.55, -0.91, -9.769], [-4.612, -0.908, -9.77], [0.001, -3.559, -9.733], [-3.069, -3.531, -9.712], [-0.002, -8.878, -7.931], [-3.077, -8.88, -7.908], [-1.546, -6.225, -7.877], [1.541, -6.224, -7.871], [-1.54, -0.889, -7.86], [-4.618, -0.888, -7.861], [-0.001, -3.555, -7.832], [-3.075, -3.545, -7.821], [1.535, -8.002, -7.271], [-1.538, -8.001, -7.27], [-0.002, -10.65, -7.262], [-3.079, -10.652, -7.256], [-0.003, -5.338, -7.243], [-3.077, -5.332, -7.237], [-1.537, -2.659, -7.219], [-4.616, -2.66, -7.223], [-1.539, -7.998, -5.357], [-3.078, -5.332, -5.336], [-4.617, -2.662, -5.328], [1.536, -7.998, -5.358], [-0.002, -5.334, -5.34], [-1.537, -2.661, -5.326], [-3.078, 0.005, -5.352], [-0.001, 0.003, -5.348], [-3.078, -8.882, -4.731], [1.537, -6.223, -4.727], [-0.0, -3.554, -4.72], [-0.001, -8.882, -4.73], [-1.539, -6.223, -4.727], [-3.077, -3.552, -4.721], [-4.615, -0.883, -4.726], [-1.539, -0.882, -4.726], [-3.077, -8.882, -2.831], [1.538, -6.217, -2.831], [0.0, -3.553, -2.831], [0.0, -8.882, -2.831], [-1.538, -6.217, -2.831], [-3.077, -3.553, -2.831], [-4.615, -0.888, -2.831], [-1.538, -0.888, -2.831], [1.538, -9.77, -2.204], [0.0, -7.105, -2.204], [-1.538, -4.441, -2.204], [-1.538, -9.77, -2.204], [-3.077, -7.105, -2.204], [-4.615, -4.441, -2.204], [0.0, -1.776, -2.204], [-3.077, -1.776, -2.204], [1.538, -9.77, -0.317], [0.0, -7.105, -0.317], [-1.538, -4.441, -0.317], [-1.538, -9.77, -0.317], [-3.077, -7.105, -0.317], [-4.615, -4.441, -0.317], [0.0, -1.776, -0.317], [-3.077, -1.776, -0.317], [-1.538, -7.993, 0.314], [-3.077, -5.329, 0.314], [-4.615, -2.664, 0.314], [1.538, -7.993, 0.314], [0.0, -5.329, 0.314], [-1.538, -2.664, 0.314], [-3.077, 0.0, 0.314], [0.0, 0.0, 0.314], [-1.538, -7.993, 2.206], [-3.077, -5.329, 2.206], [-4.615, -2.664, 2.206], [1.538, -7.993, 2.206], [0.0, -5.329, 2.206], [-1.538, -2.664, 2.206], [-3.077, 0.0, 2.206], [0.0, 0.0, 2.206], [1.538, -9.77, 2.831], [0.0, -7.105, 2.831], [-1.538, -4.441, 2.831], [-1.538, -9.77, 2.831], [-3.077, -7.105, 2.831], [-4.615, -4.441, 2.831], [0.0, -1.776, 2.831], [-3.077, -1.776, 2.831], [1.538, -9.772, 4.722], [0.0, -7.104, 4.721], [-1.539, -4.439, 4.724], [-1.538, -9.769, 4.722], [-3.076, -7.108, 4.719], [-4.613, -4.439, 4.724], [-0.0, -1.775, 4.721], [-3.077, -1.775, 4.725], [-3.078, -8.884, 5.346], [1.542, -6.218, 5.34], [0.001, -3.549, 5.346], [0.001, -8.881, 5.344], [-1.541, -6.217, 5.342], [-3.076, -3.55, 5.353], [-4.617, -0.887, 5.346], [-1.538, -0.89, 5.353], [-4.62, -0.885, 7.234], [0.003, -8.88, 7.233], [-1.544, -6.215, 7.232], [1.546, -6.217, 7.23], [0.004, -3.548, 7.238], [-3.08, -8.885, 7.24], [-1.539, -0.891, 7.252], [-3.078, -3.546, 7.255], [0.005, -5.331, 7.833], [-1.538, -7.996, 7.851], [-3.087, -0.0, 7.864], [1.538, -7.987, 7.865], [-6.15, -0.003, 7.877], [-4.619, -2.65, 7.88], [-1.531, -2.669, 7.88], [-3.078, -5.325, 7.872], [0.007, -5.345, 9.708], [-3.098, -0.0, 9.749], [-1.539, -8.007, 9.741], [-6.153, -0.007, 9.781], [-4.626, -2.637, 9.783], [1.537, -7.982, 9.773], [-1.521, -2.676, 9.804], [-3.076, -5.316, 9.791], [-1.555, -0.873, 10.369], [0.005, -8.887, 10.382], [-1.522, -6.226, 10.357], [-3.083, -8.885, 10.375], [0.024, -3.594, 10.401], [-3.084, -3.533, 10.4], [1.534, -6.199, 10.426], [-4.617, -0.864, 10.511], [0.338, -4.67, 12.573], [-1.961, -0.906, 12.731], [-3.76, -3.157, 12.746], [-1.488, -6.66, 12.741], [-2.868, -9.041, 12.807], [-0.12, -8.918, 12.836], [-4.038, -6.554, 12.946], [-4.505, -0.676, 13.042], [-0.196, -2.424, 13.569], [-1.878, -4.467, 14.025], [1.575, -8.416, 14.731], [0.447, -6.03, 14.851], [-2.595, -0.027, 14.981], [-2.336, -9.658, 15.251], [-4.77, -1.537, 15.474], [-3.785, -4.29, 15.742], [-0.688, -8.062, 16.218], [-1.489, -5.537, 16.393], [-0.627, -3.129, 16.268], [-3.705, -6.819, 16.661], [1.694, -9.243, 17.151], [-2.337, -1.424, 17.155], [0.668, -5.269, 17.837], [-4.539, -2.738, 17.662], [-5.418, -0.215, 17.765], [-2.368, -4.085, 18.4], [-1.788, -6.752, 18.534], [-0.521, -9.185, 18.728], [-0.533, -2.376, 19.122], [-1.435, 0.037, 19.244], [2.144, -8.054, 19.732], [-3.553, -1.349, 19.706], [-4.487, -3.748, 20.042], [0.388, -6.354, 20.311]]}, "structure_relaxed_in_r2scan": {"lattice_angstrom": [[-6.153, 0.0, 0.0], [3.077, -10.658, 0.0], [1.242, -1.082, 35.961]], "species": ["Ga", "Pd", "Ga", "Ga", "Ga", "Pd", "Ga", "Pd", "Pd", "Ga", "Ga", "Ga", "Ga", "Ga", "Ga", "Ga", "C", "C", "C", "C", "C", "C", "C", "C", "Si", "Si", "Si", "Si", "Si", "Si", "Si", "Si", "C", "C", "C", "C", "C", "C", "C", "C", "Si", "Si", "Si", "Si", "Si", "Si", "Si", "Si", "C", "C", "C", "C", "C", "C", "C", "C", "Si", "Si", "Si", "Si", "Si", "Si", "Si", "Si", "C", "C", "C", "C", "C", "C", "C", "C", "Si", "Si", "Si", "Si", "Si", "Si", "Si", "Si", "C", "C", "C", "C", "C", "C", "C", "C", "Si", "Si", "Si", "Si", "Si", "Si", "Si", "Si", "C", "C", "C", "C", "C", "C", "C", "C", "Si", "Si", "Si", "Si", "Si", "Si", "Si", "Si", "C", "C", "C", "C", "C", "C", "C", "C", "Si", "Si", "Si", "Si", "Si", "Si", "Si", "Si", "C", "C", "C", "C", "C", "C", "C", "C", "Si", "Si", "Si", "Si", "Si", "Si", "Si", "Si", "C", "C", "C", "C", "C", "C", "C", "C", "Si", "Si", "Si", "Si", "Si", "Si", "Si", "Si", "Pd", "Ga", "Ga", "Ga", "Ga", "Ga", "Ga", "Pd", "Ga", "Ga", "Pd", "Ga", "Ga", "Ga", "Ga", "Ga", "Ga", "Pd", "Ga", "Ga", "Ga", "Ga", "Ga", "Pd", "Ga", "Ga", "Ga", "Ga", "Ga", "Pd", "Ga", "Ga", "Ga", "Ga"], "cartesian_positions_angstrom": [[2.662, -9.566, -15.328], [-2.906, -6.88, -15.202], [-3.886, -4.488, -14.898], [-2.037, -2.611, -14.687], [-3.076, 0.021, -14.356], [1.146, -8.29, -13.982], [-1.345, -8.186, -13.806], [0.038, -3.826, -13.867], [-3.085, -1.779, -12.551], [-3.262, -6.877, -12.468], [0.105, -6.597, -12.374], [1.7, -10.169, -12.358], [-1.698, -10.24, -12.355], [0.083, -1.845, -12.306], [-1.749, -4.409, -12.272], [-4.333, -4.283, -12.243], [-3.087, -7.105, -10.421], [-0.002, -7.07, -10.397], [1.549, -9.8, -10.4], [-1.534, -9.8, -10.403], [-3.077, -1.794, -10.358], [0.003, -1.801, -10.312], [-1.54, -4.44, -10.294], [-4.604, -4.435, -10.287], [0.005, -8.883, -9.867], [-3.072, -8.892, -9.832], [-1.545, -6.219, -9.777], [1.539, -6.216, -9.759], [-1.542, -0.911, -9.765], [-4.605, -0.912, -9.754], [0.001, -3.56, -9.728], [-3.069, -3.542, -9.717], [0.002, -8.882, -7.924], [-3.074, -8.884, -7.91], [-1.545, -6.228, -7.873], [1.543, -6.224, -7.865], [-1.54, -0.892, -7.863], [-4.611, -0.892, -7.858], [0.001, -3.558, -7.836], [-3.074, -3.549, -7.828], [1.539, -8.003, -7.268], [-1.535, -8.003, -7.269], [0.002, -10.651, -7.256], [-3.076, -10.655, -7.257], [-0.002, -5.337, -7.24], [-3.075, -5.334, -7.236], [-1.535, -2.662, -7.222], [-4.615, -2.664, -7.222], [-1.537, -7.997, -5.358], [-3.076, -5.33, -5.339], [-4.615, -2.661, -5.33], [1.539, -7.998, -5.358], [-0.0, -5.332, -5.341], [-1.537, -2.661, -5.33], [-3.076, 0.005, -5.351], [0.001, 0.003, -5.351], [-3.076, -8.882, -4.73], [1.539, -6.222, -4.727], [0.0, -3.553, -4.72], [0.001, -8.882, -4.729], [-1.538, -6.223, -4.726], [-3.076, -3.552, -4.72], [-4.614, -0.884, -4.725], [-1.538, -0.884, -4.725], [-3.077, -8.882, -2.831], [1.538, -6.217, -2.831], [0.0, -3.553, -2.831], [0.0, -8.882, -2.831], [-1.538, -6.217, -2.831], [-3.077, -3.553, -2.831], [-4.615, -0.888, -2.831], [-1.538, -0.888, -2.831], [1.538, -9.77, -2.204], [0.0, -7.105, -2.204], [-1.538, -4.441, -2.204], [-1.538, -9.77, -2.204], [-3.077, -7.105, -2.204], [-4.615, -4.441, -2.204], [0.0, -1.776, -2.204], [-3.077, -1.776, -2.204], [1.538, -9.77, -0.317], [0.0, -7.105, -0.317], [-1.538, -4.441, -0.317], [-1.538, -9.77, -0.317], [-3.077, -7.105, -0.317], [-4.615, -4.441, -0.317], [0.0, -1.776, -0.317], [-3.077, -1.776, -0.317], [-1.538, -7.993, 0.314], [-3.077, -5.329, 0.314], [-4.615, -2.664, 0.314], [1.538, -7.993, 0.314], [0.0, -5.329, 0.314], [-1.538, -2.664, 0.314], [-3.077, 0.0, 0.314], [0.0, 0.0, 0.314], [-1.538, -7.993, 2.206], [-3.077, -5.329, 2.206], [-4.615, -2.664, 2.206], [1.538, -7.993, 2.206], [0.0, -5.329, 2.206], [-1.538, -2.664, 2.206], [-3.077, 0.0, 2.206], [0.0, 0.0, 2.206], [1.538, -9.77, 2.831], [0.0, -7.105, 2.831], [-1.538, -4.441, 2.831], [-1.538, -9.77, 2.831], [-3.077, -7.105, 2.831], [-4.615, -4.441, 2.831], [0.0, -1.776, 2.831], [-3.077, -1.776, 2.831], [1.542, -9.77, 4.723], [0.004, -7.102, 4.724], [-1.536, -4.436, 4.728], [-1.534, -9.769, 4.722], [-3.072, -7.105, 4.722], [-4.61, -4.437, 4.726], [0.001, -1.774, 4.724], [-3.074, -1.774, 4.727], [-3.073, -8.882, 5.345], [1.545, -6.213, 5.344], [0.005, -3.547, 5.35], [0.005, -8.879, 5.344], [-1.536, -6.212, 5.347], [-3.074, -3.546, 5.356], [-4.614, -0.886, 5.347], [-1.535, -0.887, 5.355], [-4.614, -0.883, 7.237], [0.009, -8.875, 7.232], [-1.535, -6.209, 7.242], [1.552, -6.212, 7.235], [0.011, -3.546, 7.247], [-3.071, -8.882, 7.236], [-1.534, -0.889, 7.256], [-3.073, -3.542, 7.259], [0.014, -5.326, 7.854], [-1.532, -7.992, 7.857], [-3.083, 0.008, 7.866], [1.55, -7.986, 7.86], [-6.143, 0.003, 7.879], [-4.612, -2.644, 7.889], [-1.525, -2.668, 7.887], [-3.071, -5.317, 7.88], [0.022, -5.331, 9.748], [-3.09, 0.016, 9.752], [-1.529, -7.993, 9.744], [-6.141, 0.007, 9.786], [-4.614, -2.626, 9.797], [1.558, -7.977, 9.763], [-1.511, -2.666, 9.814], [-3.064, -5.303, 9.798], [-1.545, -0.858, 10.351], [0.019, -8.869, 10.379], [-1.516, -6.22, 10.383], [-3.066, -8.877, 10.391], [0.038, -3.57, 10.428], [-3.078, -3.52, 10.416], [1.556, -6.207, 10.405], [-4.606, -0.852, 10.51], [0.306, -4.55, 12.65], [-2.001, -0.887, 12.671], [-3.733, -3.15, 12.776], [-1.554, -6.577, 12.757], [-2.85, -8.993, 12.818], [-0.121, -8.823, 12.818], [-4.166, -6.564, 12.895], [-4.493, -0.628, 13.047], [-0.216, -2.314, 13.556], [-1.872, -4.455, 14.1], [1.549, -8.393, 14.71], [0.382, -6.052, 14.868], [-2.568, -0.026, 14.926], [-2.4, -9.642, 15.252], [-4.762, -1.491, 15.457], [-3.83, -4.348, 15.703], [-0.739, -8.078, 16.234], [-1.525, -5.582, 16.475], [-0.657, -3.145, 16.228], [-3.729, -6.899, 16.723], [1.572, -9.336, 17.085], [-2.368, -1.456, 17.069], [0.651, -5.321, 17.817], [-4.556, -2.782, 17.567], [-5.435, -0.226, 17.733], [-2.365, -4.11, 18.433], [-1.829, -6.836, 18.589], [-0.56, -9.257, 18.812], [-0.537, -2.378, 19.038], [-1.459, -0.012, 19.199], [2.16, -8.134, 19.626], [-3.58, -1.357, 19.605], [-4.535, -3.76, 19.954], [0.382, -6.468, 20.358]]}}], "notes_on_the_results": {"notes": ["the search could add or remove atoms at the chemical potentials given, as if from a reservoir, and the interface energy includes what that gained; had the two crystals been their only source, with pure elements left over, the same cells would give 1.54 J/m², or less if those elements reacted in turn"]}, "run_times": ["structure search with the learned potential PET-MAD (194 atoms): 889 s on 16 vCPUs (AMD EPYC).", "r²SCAN relaxation in our DFT code (194 atoms): 367 s on 16 vCPUs (Intel Xeon).", "r²SCAN single point in our DFT code (194 atoms): 1,536 s on 16 vCPUs (Intel Xeon)."]}